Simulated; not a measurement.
{"formula": "CaB4O7", "space_group": "Pmn2_1", "property": "point defect", "of": {"defect": "Li on Ca's site"}, "method": {"name": "HSE06 supercell at one k-point, with the atoms held where r²SCAN left them after a search in PBEsol, and corrected for its size", "program": "VASP 6.6.1, with our DFT code for the band gap and the permittivities, and pydefect 0.10.1 for the correction", "known_error": "Only two deep acceptors' levels were checked, which were 0.06 and 0.13 eV deeper than measured; it binds localised holes less deeply than our study in r²SCAN, by up to 2 eV in the widest gaps."}, "notes": ["Charges from +1 to −1 were calculated, in a supercell of 120 atoms whose images lie 9.5 Å apart. There, at one mean-value k-point, away from Γ, VASP relaxed nine defect structures with PBEsol, and then, with r²SCAN, the best at each charge that the defect held. A relaxation stops, often at its first step in the second functional, once it is predicted to gain under 4 meV more in the first or 8 meV in the second, and that gain is counted. One that runs out of steps may have up to 50 meV left. The size correction (after Kumagai and Oba) uses a static permittivity of 9.9 to 13.5 by axis.", "Only the nearest neighbours are listed, so longer bonds may be left out.", "The remaining notes are on the crystal's structure and ground state.", "A real form can lie above another if it is made at high pressure or temperature. DFT can also misrank two forms, as r²SCAN puts rutile above anatase, and hcp Co above bcc.", "The gap in r²SCAN is typically 20 to 30% too narrow, by our tests."], "caution": "Some of these results are doubtful; see the notes after them.", "structure": {"cell": {"a": 10.583, "b": 4.367, "c": 4.192}, "sites": [["Ca", "2a", 0, 0.1955, 0], ["B", "4b", 0.1206, 0.6731, 0.4933], ["B", "4b", 0.2493, 0.8218, 0.0164], ["O", "2a", 0, 0.7831, 0.6033], ["O", "4b", 0.1336, 0.7229, 0.1529], ["O", "4b", 0.1378, 0.3522, 0.5704], ["O", "4b", 0.2251, 0.8629, 0.6571]], "relaxed_in": "r²SCAN", "starting_structure": "a calculated one from the Materials Project"}, "values": {"host_band_gap_eV": 8.59, "stable_charges": [0, -1], "further_charges_may_be_stable": true, "transition_levels": [{"charges": "0/-1", "above_valence_band_eV": 0.77, "below_conduction_band_eV": 7.82}]}, "ground_state": {"method": "r²SCAN", "program": "our DFT code", "energy_above_hull_meV_per_atom": 6, "magnetic_order": "none"}, "notes_on_the_results": {"notes": ["VASP then ran HSE06 on two of the defect's structures and on the perfect cell, with the atoms held. Those are the states that were stable in r²SCAN or might become so, and the hybrid hasn't tested any other charge. The valence-band top is the perfect cell's highest level, moved by r²SCAN's step from its k-point to the true top, and the gap of 8.6 eV is HSE06's by our DFT code.", "As the Fermi level rises through the gap, the defect's charge goes from 0 to −1. (0/−1) lies 0.77 eV above the valence-band top and 7.82 eV below the conduction-band bottom. No positive state was found to be stable in the gap (but no starting structure put a second hole into the first one's distortion).", "Counting from the valence-band top, the study from r²SCAN's energies, in the same gap, has (0/−1) at 1.66 eV. That study's energy at a charge of 0 isn't plain r²SCAN's, whose self-interaction tends to spread a carrier. The trapped hole's energy is taken from its orbital, as calculated in the same structure without that carrier.", "At a charge of −1, it has 3 O at 1.97 to 2.00 Å, where Ca had 9 O at 2.42 to 2.88 Å (of which 6 O are now 2.81 to 3.54 Å away), and lies 0.7 Å off the site. At a charge of 0, with one unpaired electron and 69% of the atoms' spin on one O, it has 3 O at 1.96 to 2.00 Å, where Ca had 9 O at 2.42 to 2.88 Å (of which 6 O are now 2.87 to 3.57 Å away), and lies 0.7 Å off the site.", "With self-interaction taken out, the study in r²SCAN traps a hole 1.66 eV from the valence-band top, at a charge of 0. Methods can differ by half an eV or more on such a carrier, even on one structure.", "HSE06 often makes so wide a gap too narrow, by a few tenths of an eV or, in the widest, by over 2 eV, so levels may lie further from one edge or both than is given, and one just inside the true gap may be missed.", "The remaining notes are on the crystal's structure and ground state.", "The crystal lies 6 meV per atom above another structure of this formula, one from the Materials Project in space group P2_1/c."]}, "run_times": {"this_property": ["Our DFT code, r²SCAN single point (24 atoms, 60 k-points): 12 s on 4 vCPUs (AMD EPYC).", "Our DFT code, HSE06 single point with band energies (24 atoms, 36 k-points, bands at 2 k-points): 41 s on 16 vCPUs (AMD EPYC).", "Our DFT code, r²SCAN single point with band energies (24 atoms, 147 k-points, bands at 4 k-points): 20 s on 4 vCPUs (AMD EPYC).", "Our DFT code, r²SCAN DFPT Γ-point phonons, permittivity and Born charges with their ground state (24 atoms, 60 k-points, further k-points of its own for the field's response): 46 s on 16 vCPUs (AMD EPYC).", "pydefect, finite-size charge corrections, 19 runs: 2 to 7 s each on 4 vCPUs (AMD EPYC), summing to 57 s.", "Its runs, timed or not, include those on the perfect crystal, and the semilocal search for the defect's structures."]}}